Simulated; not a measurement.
{"subject": "Diffusion of one Ti adatom on monolayer h-BN under 1.5% of biaxial tension", "series": ["Adatoms on monolayer h-BN under 1.5% of biaxial tension, in which the adatom changes", "Ti adatoms on monolayer h-BN, under strain, in which the biaxial strain changes"], "substrate": "The cell has B₂₅N₂₅ and one adatom, in 12.68 × 12.68 Å at 60°, and is 15.5 Å high. The sheet is free-standing, with no atom held, and its unstrained r²SCAN+rVV10 lattice constant is 2.499 Å. The clean slab was relaxed in each semilocal method, also from one random shake, which found nothing lower by over 0.02 eV.", "method": {"r²SCAN+rVV10": "Plane-wave PAW in the DFT code, with a cutoff of 510 eV (the middle of a smooth one), 2 × 2 k-points centred on Γ, Gaussian smearing of 0.01 eV extrapolated to zero, and a dipole correction. Spin is collinear, with a free moment. Each site and saddle is converged to 0.03 eV/Å on DFT's own forces, and each saddle's DFT curvature along its path is negative or nearly zero, unless a doubt says otherwise. Forces had an SCF tolerance of 1e-6 eV an atom, which is looser than the default. Each energy had the default, and the program's search for lower electronic states.", "rev-vdW-DF2": "Converged in the same way at its own lattice constant (+0.4%), with a cutoff of 510 eV. Its points began at r²SCAN+rVV10's, and it had no search of its own for other sites or paths.", "PBEsol": "Converged in the same way at its own lattice constant (+0.2%), with a cutoff of 510 eV. Its points began at r²SCAN+rVV10's, and it had no search of its own for other sites or paths.", "HSE06+D3(BJ)": "Single points on r²SCAN+rVV10's structures, at 510 eV, with the search for lower electronic states. D3 has its published weights, under which its coefficients can jump along a path, so the barriers are HSE06's without it. Only each route's highest saddle was repeated.", "search": "The learned potential PET-MAD-S v1.6.0 and then PET-OMat-S v1.0.0, corrected to this case's 19 r²SCAN+rVV10 points, proposed the structures. From 6 unlike places it found 1 site and traced 1 path between sites. Exchange with the surface's atoms isn't covered. Every energy here is DFT's, but which sites a saddle joins, and the stability of each point in other directions, rest on that corrected potential.", "left_out": "The energies have no zero-point or thermal part, and no spin–orbit coupling. The cell is neutral, and the surface has no defects but those named."}, "known_errors": ["Against 87 measured barriers on flat faces, mostly of metals, r²SCAN+rVV10's median error is 26% (0.08 eV), more often too high than too low, which misses our mark of 20%. Between cases that share an adatom or a substrate and differ by over 0.1 eV, it has the right order in 169 of 186 pairs, with a mean error of 47% of the mean difference. The measurements have errors too, and those of different laboratories sometimes differ severalfold. Only 9 of them aren't on metals (Ge(001), Si(001), TiO2(110), graphene), and there the median error is 31% (0.09 eV), or 26% in PBEsol.", "Against 26 measured adsorption energies of metal atoms, nearly all on metals, r²SCAN+rVV10's median error is 26% (0.53 eV; always guessing the measured median gives 15%), and it binds too strongly in 21. That misses our mark of 10%.", "A harder search from other starts, begun on another potential, was made for 10 random cases of this sort. It changed 1 of 8 barriers by over 0.03 eV (+0.03 eV), and 1 more had a value in only one of the searches. Rearranged structures are only met by chance, and it met one over 0.1 eV below the usual search's lowest in none of those cases. In one its lowest site was 0.4 eV (15%) higher.", "In 5 random cases on sheets, a wider cell changed barriers by a mean of 0.01 eV (2% of their mean size) and at most 0.02 eV, and adsorption energies by a mean of 0.03 eV (1% of their mean size) and at most 0.08 eV. In 1 case the larger cell gave no barrier."], "meanings": "An adsorption energy is from the clean slab and the free atom, and is negative where the atom binds. A barrier for hopping is the highest saddle on the lowest route that was found from the adatom's lowest site to a copy of it, less that site's energy. A structure counts as rearranged, and not as a site, if an atom of the slab has left its place, or if the adatom lies over 2 Å below where it would touch the slab from above (by covalent radii).", "energies_eV": {"barrier for hopping, in the easiest direction": {"r²SCAN+rVV10": 0.215, "HSE06": 0.186}, "adsorption energy": {"r²SCAN+rVV10": -0.904, "HSE06+D3(BJ)": -0.735}}, "agreement_between_methods": ["The barrier for hopping spans 0.108 eV among these 4 methods, or 48% of their mean size.", "The adsorption energy spans 0.478 eV among these 4 methods, or 50% of their mean size.", "They agree on the sign of each energy that more than one of them gives."], "rates_per_second": {"about": "At 25, 100, 250 and 400 °C, for crossing one copy of that saddle from the site that its barrier counts from, by transition-state theory with no tunnelling or recrossing. Every method takes r²SCAN+rVV10's prefactors, which treat the adatom alone, on a held slab, as a quantum harmonic oscillator. The prefactors haven't been checked against measurements, and an error of 0.1 eV in a barrier changes a rate 49-fold at 25 °C and 5.6-fold at 400 °C.", "hopping, in the easiest direction": {"prefactor": "6.2e12, 6.1e12, 6.1e12, 6.1e12 (from vibrations of 2.4, 2.4 and 5.1 THz at the site, and 1.0 and 4.6 THz across the saddle)", "r²SCAN+rVV10": "1.4e9, 7.6e9, 5.2e10, 1.5e11", "rev-vdW-DF2": "1.8e9, 9.2e9, 5.9e10, 1.7e11", "PBEsol": "6.6e7, 6.5e8, 9.0e9, 3.8e10", "HSE06": "4.4e9, 1.9e10, 9.8e10, 2.5e11", "fastest_over_slowest": "67, 29, 11, 6.4"}}, "routes_in_r²SCAN+rVV10": {"barrier for hopping, in the easiest direction": "Routes of this height span the whole plane. On the corrected potential one of them has 1 move, of 2.5 Å, and advances by (2.5, 0.0) Å."}, "sites_and_saddles_in_r²SCAN+rVV10": {"lowest site": {"place": "a hexagon's centre", "nearest_neighbours_A": "2 N at 2.48, 1 N at 2.49, 3 B at 2.50", "height_over_the_clean_slab's_outermost_atom_A": 2.03, "most_displaced_atom_of_the_slab": "N, by 0.03 Å", "adatom's_Bader_charge_e": 0.4, "adatom's_Hirshfeld_moment_muB": 3.2, "cell's_moment_muB": 4.0, "highest_filled_and_lowest_empty_level_at_the_sampled_k_points_from_the_vacuum_eV": {"r²SCAN+rVV10": [-3.4, -2.01], "HSE06+D3(BJ)": [-3.58, -1.82]}, "atoms_around_the_adatom_A": "Ti 0.00 0.00 0.00; N 0.00 1.46 -2.00; N -1.27 -0.73 -2.01; N 1.27 -0.73 -2.00; B -1.28 0.74 -2.01; B 1.29 0.74 -2.01; B 0.00 -1.49 -2.01; B 0.00 2.94 -2.01; B -2.54 -1.47 -2.01; B 2.55 -1.47 -2.01; N -2.55 1.47 -2.05; N 2.55 1.47 -2.05; N 0.00 -2.95 -2.05"}, "saddle of the hop": {"energy_over_the_lowest_site_eV": 0.215, "place": "0.3 Å from a bond's middle", "nearest_neighbours_A": "1 N at 2.38, 1 B at 2.50, 2 B at 2.91", "height_over_the_clean_slab's_outermost_atom_A": 2.33, "most_displaced_atom_of_the_slab": "B, by 0.04 Å", "adatom's_Bader_charge_e": 0.33, "adatom's_Hirshfeld_moment_muB": 3.37, "cell's_moment_muB": 4.0, "highest_filled_and_lowest_empty_level_at_the_sampled_k_points_from_the_vacuum_eV": {"r²SCAN+rVV10": [-3.36, -1.77], "HSE06+D3(BJ)": [-3.81, -1.74]}, "adatom's_rough_share_of_the_motion_along_the_path": 0.93, "atoms_around_the_adatom_A": "Ti 0.00 0.00 0.00; N 0.40 0.23 -2.33; B -0.88 -0.51 -2.29; B 1.68 -0.51 -2.32; B 0.40 1.71 -2.32; N -0.87 -1.98 -2.32; N -2.15 0.24 -2.32; N 1.67 -1.97 -2.34; N -0.87 2.43 -2.34; B 0.40 -2.71 -2.33; B -2.15 1.70 -2.33; N 1.67 2.43 -2.33; N 2.94 0.23 -2.33; B 2.94 1.70 -2.33; B -2.14 -2.70 -2.32; B -3.41 -0.50 -2.32"}}, "clean_surface": {"band_edges_on_a_Γ_centred_3x3_mesh_from_the_vacuum_eV": {"r²SCAN+rVV10": [-6.1, -0.86], "HSE06+D3(BJ)": [-6.63, -0.92]}, "the_same_at_the_k_points_of_the_adatom's_runs,_which_can_miss_the_edges": {"r²SCAN+rVV10": [-6.28, -0.86], "HSE06+D3(BJ)": [-6.82, -0.92]}}, "free_atom": {"moment_muB": {"r²SCAN+rVV10": 4.0, "rev-vdW-DF2": 3.5, "PBEsol": 4.0, "HSE06+D3(BJ)": 2.0}, "note": "Each is that method's lowest state, while the real atom has 2 unpaired electrons (by ASE's table)."}, "run_times": ["r²SCAN+rVV10 scan of a sheet's lattice constant in the DFT code (2 atoms): 7 s on 8 vCPUs (AMD EPYC).", "r²SCAN+rVV10 relaxation of a clean slab (50 atoms): 41 s on 16 vCPUs (AMD EPYC).", "search for sites and paths on the learned potential PET-MAD-S v1.6.0 (51 atoms): 61 s on 8 vCPUs (Intel Xeon).", "r²SCAN+rVV10 single points that steer the search in the DFT code, 5 runs (51 atoms): 11 to 20 s each on one H100.", "search for sites and paths on the learned potential PET-OMat-S v1.0.0, corrected to the DFT points so far, 3 runs (51 atoms): 53 to 102 s each on 8 vCPUs (AMD EPYC, Intel Xeon).", "r²SCAN+rVV10 points that settle a minimum, and its search for lower states, in the DFT code (51 atoms): 35 s on one H100.", "r²SCAN+rVV10 points that settle a saddle, and its search for lower states, in the DFT code (51 atoms): 158 s on one H100.", "r²SCAN+rVV10 single point of a clean slab, with the search for lower states, in the DFT code (50 atoms): 85 s on 16 vCPUs (Intel Xeon).", "r²SCAN+rVV10 states of a free atom in the DFT code (1 atoms): 75 s on 8 vCPUs (AMD EPYC).", "r²SCAN+rVV10 single point of a clean slab, for its band edges, in the DFT code (50 atoms): 13 s on one H100.", "r²SCAN+rVV10 single points for the adatom's vibrations in the DFT code, 2 runs (51 atoms): 33 to 47 s each on one H100.", "rev-vdW-DF2 scan of a sheet's lattice constant in the DFT code (2 atoms): 8 s on 8 vCPUs (AMD EPYC).", "rev-vdW-DF2 relaxation of a clean slab, 2 runs (50 atoms): 16 to 57 s each on 16 vCPUs (AMD EPYC 9755, Intel Xeon 6975P-C).", "rev-vdW-DF2 single point of a clean slab, with the search for lower states, in the DFT code (50 atoms): 41 s on 16 vCPUs (Intel Xeon).", "rev-vdW-DF2 states of a free atom in the DFT code (1 atoms): 124 s on 8 vCPUs (AMD EPYC).", "rev-vdW-DF2 points that settle a minimum, and its search for lower states, in the DFT code (51 atoms): 23 s on one H100.", "rev-vdW-DF2 points that settle a saddle, and its search for lower states, in the DFT code (51 atoms): 155 s on one H100.", "PBEsol scan of a sheet's lattice constant in the DFT code (2 atoms): 7 s on 8 vCPUs (AMD EPYC).", "PBEsol relaxation of a clean slab, 2 runs (50 atoms): 7 to 58 s each on 16 vCPUs (AMD EPYC 9755).", "PBEsol single point of a clean slab, with the search for lower states, in the DFT code (50 atoms): 41 s on 16 vCPUs (Intel Xeon).", "PBEsol states of a free atom in the DFT code (1 atoms): 69 s on 8 vCPUs (AMD EPYC).", "PBEsol points that settle a minimum, and its search for lower states, in the DFT code (51 atoms): 27 s on one H100.", "PBEsol points that settle a saddle, and its search for lower states, in the DFT code (51 atoms): 114 s on one H100.", "HSE06+D3(BJ) single point of a clean slab, with the search for lower states, in the DFT code (50 atoms): 25 s on one H100.", "HSE06+D3(BJ) states of a free atom in the DFT code (1 atoms): 41 s on 8 vCPUs (AMD EPYC).", "HSE06+D3(BJ) single point of a clean slab, for its band edges, in the DFT code (50 atoms): 9 s on one H100.", "HSE06+D3(BJ) single points, with the search for lower states, in the DFT code (51 atoms): 51 s on one H100."]}